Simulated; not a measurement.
{"formula": "Ba5Hf4S13", "space_group": "I4/mmm", "property": "electronic permittivity and Born charges", "method": {"name": "HSE06 perturbation theory, with the ions held, on the structure from r²SCAN+rVV10", "program": "dft", "known_error": "In our tests of HSE06 on 19 crystals without moments, the electronic permittivity was typically 2% from the measured one, and at worst 35% too low."}, "notes": ["Those differ slightly, which adds to the error of any difference between the runs, and can by itself fail a check.", "The indices and the reflectance, at normal incidence, hold well below the gap and above the vibrations, and the polarisability is by Clausius and Mossotti's relation. A single permittivity is a mean over directions, and the single index and the reflectance follow from the mean electronic permittivity. The principal indices are listed lowest first, and the birefringence is their spread.", "Tensors have x along a and y in the plane of a and b, and a Born tensor is that of the atom at its site's listed position, with a row for each direction of the field. An element's sites are numbered in the structure's order.", "The structure's stability wasn't tested in HSE06.", "The values leave out spin–orbit coupling."], "caution": "Some of these results are doubtful; see the notes after them.", "structure": {"cell": {"a": 4.965, "c": 45.407}, "sites": [["Ba", "2a", 0, 0, 0], ["Ba", "4e", 0, 0, 0.1072], ["Ba", "4e", 0, 0, 0.211], ["Hf", "4e", 0, 0, 0.3339], ["Hf", "4e", 0, 0, 0.4449], ["S", "2b", 0, 0, 0.5], ["S", "4e", 0, 0, 0.2792], ["S", "4e", 0, 0, 0.3903], ["S", "8g", 0, 0.5, 0.0546], ["S", "8g", 0, 0.5, 0.1632]], "relaxed_in": "r²SCAN+rVV10", "starting_structure": "a calculated one from the Materials Project"}, "values": {"electronic_permittivity": 6.69, "refractive_index": 2.59, "principal_refractive_indices": [2.544, 2.607, 2.607], "birefringence": 0.063, "reflectance_below_the_gap": 0.196, "electronic_polarisability_Å3_per_formula_unit": 87.5, "electronic_permittivity_tensor": [[6.8, 0, 0], [0, 6.8, 0], [0, 0, 6.47]], "born_charges_e": [{"site": "Ba1", "mean": 2.82, "tensor": [[2.93, 0, 0], [0, 2.93, 0], [0, 0, 2.58]]}, {"site": "Ba2", "mean": 2.84, "tensor": [[2.94, 0, 0], [0, 2.94, 0], [0, 0, 2.63]]}, {"site": "Ba3", "mean": 2.85, "tensor": [[2.57, 0, 0], [0, 2.57, 0], [0, 0, 3.42]]}, {"site": "Hf1", "mean": 6.81, "tensor": [[7.1, 0, 0], [0, 7.1, 0], [0, 0, 6.21]]}, {"site": "Hf2", "mean": 7.01, "tensor": [[7.27, 0, 0], [0, 7.27, 0], [0, 0, 6.48]]}, {"site": "S1", "mean": -3.2, "tensor": [[-2.15, 0, 0], [0, -2.15, 0], [0, 0, -5.31]]}, {"site": "S2", "mean": -2.99, "tensor": [[-2.12, 0, 0], [0, -2.12, 0], [0, 0, -4.74]]}, {"site": "S3", "mean": -3.19, "tensor": [[-2.15, 0, 0], [0, -2.15, 0], [0, 0, -5.27]]}, {"site": "S4", "mean": -3.31, "tensor": [[-5.93, 0, 0], [0, -2.17, 0], [0, 0, -1.85]]}, {"site": "S5", "mean": -3.25, "tensor": [[-5.75, 0, 0], [0, -2.16, 0], [0, 0, -1.83]]}]}, "ground_state": {"method": "r²SCAN+rVV10", "program": "dft", "energy_above_hull_meV_per_atom": 14, "magnetic_order": "none"}, "notes_on_the_results": {"notes": ["The field's k-mesh was a little too coarse. So HSE06's response is corrected by two thirds of the change that r²SCAN shows from that mesh to a converged one, since HSE06's electronic permittivity changed by about that share in our tests. Uncorrected, the mean electronic permittivity is 6.58.", "Where the gap without exact exchange is narrow or closed, as it is here, HSE06's electronic permittivity can be far off.", "The remaining notes are on the crystal's structure and ground state.", "At its size, the gap in r²SCAN+rVV10 is typically 20 to 40% too narrow, by our tests, and can be under half the real one."]}, "run_times": {"this_property": ["HSE06 single point (22 atoms, 25 k-points): 40 s on 16 vCPUs (AMD EPYC).", "HSE06 DFPT permittivity and Born charges with their ground state (22 atoms, 25 k-points): 42 min on 32 vCPUs (AMD EPYC).", "r²SCAN DFPT permittivity and Born charges with their ground state (22 atoms, 25 k-points): 2.7 min on 16 vCPUs (AMD EPYC).", "r²SCAN DFPT permittivity and Born charges with their ground state (22 atoms, 49 k-points, 121-point k-mesh for the density and further k-points of its own for the field's response): 3.0 min on 16 vCPUs (AMD EPYC).", "Together these used 24 vCPU-hours."]}}